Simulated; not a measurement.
{"material": "amorphous C₈₅Si₁₅ at 2.106 g/cm³", "family": "covalent amorphous films", "design": {"base": "C", "second": "Si", "second_percent": 15, "third": null, "third_percent": 0, "fourth": null, "fourth_percent": 0, "packing": 69}, "nominal_atomic_percent": {"C": 85.0, "Si": 15.0}, "method": "One cell of this glass, which learned potentials quenched from the melt and DFT then relaxed. One cell's values scatter about the glass's. Springs hindered gas molecules from forming while it was hot, and where there is Si they also hinder any O from bonding to C or H. The density is an input. So fast a quench leaves far more dangling bonds than a real film has, and the composition may really crystallise or unmix. VASP then calculated the cells in r²SCAN+rVV10 at one k-point, without spin. A cell counts as relaxed if no force is over 0.15 eV/Å. A learned potential proposes how the ions follow a strain or a field, and directions in which it slides are pinned. That can leave one cell's modulus a fifth too high. The moduli are Voigt's averages, an upper bound. Neighbours are counted within 0.4 Å of the sum of their covalent radii but not across four-membered rings, and their means are over the atoms other than hydrogen. The mean bond length averages each kind of bond's median, and leaves out bonds to hydrogen. The formation energy is from the elements' crystals and molecules, whose runs had their own cutoff and k-meshes, with no correction. The electrons' responses are plain r²SCAN's. The spectrum is of independent electrons on a finer mesh, with the empty bands raised by HSE06's shift. The index is at 633 nm, from ε∞ in a finite field, with that spectrum's dispersion. A defect's absorption can pull a cell's index below √ε∞.", "check_against_measurements": {"summary": "Against measurements on deposited films, at their measured densities, this method's mean error, and its root-mean-square error in a change, were: Young's modulus 15% high and 31% (9 cases, and 4 with no value); index 31% high and 76% (10 cases, and 7 with no value); dielectric constant κ 4% low and 23% (13 cases, and 1 with no value). Over amorphous materials of all sorts, they were 1% high and 2% for 50 bond lengths, and 1% high and 13% for 53 coordination numbers. The index did no better than predicting no change. No formation energy or thermal conductivity was compared.", "properties": {"Young's modulus": {"bar": "missed, with an error in a change of 31%, against a bar of 22% and 143% for predicting no change", "least_change_taken_as_resolved": "37%"}, "dielectric constant κ": {"bar": "missed, with an error in a change of 23%, against a bar of 15% and 40% for predicting no change", "least_change_taken_as_resolved": "27%"}, "mean bond length": {"bar": "missed, with an error in a change of 2.7% among films, against a bar of 2% and 22% for predicting no change", "least_change_taken_as_resolved": "4%"}, "mean coordination number": {"bar": "missed, with an error in a change of 13% (15% among films), against a bar of 10% and 69% for predicting no change", "least_change_taken_as_resolved": "17%"}}, "failed": {"refractive index": "an error in a change of 76%, against a bar of 3.5% and 18% for predicting no change"}}, "atoms_in_the_cell": {"C": 85, "Si": 15}, "density_g_per_cm3": 2.106, "youngs_modulus_gpa": 185.167, "mean_coordination": 3.2, "mean_bond_length_angstrom": 1.595, "formation_energy_ev_per_atom": 0.6, "pressure_gpa": -2.904, "bulk_modulus_gpa": 131.55, "shear_modulus_gpa": 73.165, "failures": [], "structure_from_the_learned_potential": {"cubic_cell_side_angstrom": 10.438, "positions_angstrom": {"C": [[5.194, 5.968, 5.184], [9.182, 4.576, 6.083], [3.731, 8.056, 5.0], [5.786, 1.937, 8.759], [4.548, 4.596, 0.66], [9.643, 4.07, 8.545], [6.865, 4.185, 10.195], [3.218, 4.42, 1.112], [2.279, 0.36, 4.882], [0.802, 5.921, 6.555], [10.063, 5.392, 8.787], [5.824, 2.883, 7.726], [8.234, 2.617, 7.227], [9.466, 7.503, 9.308], [7.486, 6.485, 2.01], [0.351, 6.238, 7.925], [4.751, 9.148, 5.059], [9.012, 6.161, 2.082], [8.371, 8.367, 9.236], [1.449, 6.02, 3.827], [5.563, 3.561, 0.336], [7.353, 8.629, 5.339], [3.047, 3.976, 6.129], [9.183, 3.722, 7.264], [3.2, 7.314, 0.357], [6.137, 8.506, 10.42], [10.325, 5.31, 5.654], [3.098, 8.405, 9.997], [3.344, 1.439, 6.008], [6.444, 0.633, 8.748], [0.507, 8.896, 7.941], [2.317, 3.407, 0.707], [7.751, 0.367, 8.318], [3.925, 0.21, 10.072], [8.584, 1.356, 7.694], [1.221, 7.536, 3.528], [4.992, 2.366, 9.909], [9.347, 6.135, 9.932], [9.905, 0.726, 1.581], [9.913, 0.82, 7.509], [6.836, 4.176, 5.927], [1.892, 9.17, 7.346], [9.694, 8.817, 4.413], [1.205, 9.41, 1.871], [8.291, 0.047, 3.077], [3.979, 6.737, 5.785], [0.132, 7.611, 8.409], [7.218, 7.811, 9.916], [4.201, 5.808, 8.198], [3.894, 1.594, 10.352], [10.384, 2.871, 0.217], [5.622, 6.253, 3.863], [5.246, 0.971, 3.35], [6.924, 5.928, 3.304], [0.485, 1.332, 6.742], [2.97, 9.758, 0.098], [8.59, 8.685, 5.245], [3.948, 6.862, 7.338], [9.448, 9.648, 3.263], [10.417, 10.005, 2.264], [2.85, 7.291, 1.811], [5.42, 1.943, 2.51], [0.042, 5.539, 4.219], [0.262, 1.578, 0.814], [6.933, 3.104, 6.884], [9.297, 5.658, 3.45], [1.703, 8.116, 2.361], [0.563, 8.273, 4.597], [9.923, 9.896, 8.072], [5.656, 4.896, 5.94], [8.601, 9.63, 8.581], [9.837, 5.87, 0.97], [0.94, 3.847, 0.594], [5.978, 2.745, 1.625], [7.984, 3.291, 10.295], [2.667, 2.757, 5.725], [8.028, 5.4, 4.078], [1.923, 10.205, 0.932], [0.628, 5.127, 1.095], [2.642, 2.073, 0.417], [9.295, 3.308, 9.803], [8.021, 4.681, 5.305], [1.609, 1.144, 0.717], [6.135, 9.196, 5.018], [8.58, 0.986, 2.053]], "Si": [[7.468, 5.964, 0.017], [3.487, 8.483, 8.161], [4.113, 0.422, 4.666], [4.085, 5.931, 10.021], [2.03, 8.927, 5.393], [0.998, 1.989, 5.031], [7.662, 2.301, 1.33], [2.105, 5.612, 2.061], [4.373, 7.463, 3.075], [2.363, 5.664, 5.565], [6.244, 8.172, 1.812], [4.571, 4.232, 7.244], [6.57, 10.035, 3.414], [2.044, 0.487, 6.866], [5.312, 9.758, 9.332]]}}, "structure_relaxed_by_dft": {"cubic_cell_side_angstrom": 10.438, "positions_angstrom": {"C": [[5.175, 5.916, 5.17], [9.166, 4.628, 6.111], [3.725, 8.02, 5.004], [5.793, 1.928, 8.748], [4.549, 4.596, 0.679], [9.613, 4.077, 8.57], [6.858, 4.202, 10.207], [3.213, 4.419, 1.142], [2.245, 0.309, 4.885], [0.828, 5.903, 6.601], [10.076, 5.391, 8.829], [5.821, 2.867, 7.72], [8.256, 2.609, 7.221], [9.462, 7.501, 9.304], [7.476, 6.467, 1.991], [0.383, 6.219, 7.98], [4.73, 9.13, 4.993], [9.013, 6.175, 2.091], [8.364, 8.364, 9.204], [1.424, 6.061, 3.863], [5.565, 3.549, 0.344], [7.335, 8.703, 5.349], [3.05, 3.939, 6.123], [9.17, 3.74, 7.292], [3.19, 7.303, 0.362], [6.139, 8.511, 10.42], [10.315, 5.358, 5.689], [3.115, 8.39, 9.993], [3.364, 1.421, 5.972], [6.474, 0.622, 8.738], [0.539, 8.895, 7.981], [2.325, 3.396, 0.788], [7.771, 0.354, 8.294], [3.905, 0.212, 10.012], [8.623, 1.354, 7.681], [1.204, 7.583, 3.499], [5.004, 2.365, 9.923], [9.335, 6.132, 9.948], [9.873, 0.718, 1.546], [9.966, 0.831, 7.54], [6.84, 4.141, 5.918], [1.934, 9.149, 7.361], [9.679, 8.824, 4.388], [1.179, 9.402, 1.811], [8.276, 0.031, 3.037], [3.986, 6.712, 5.79], [0.157, 7.611, 8.45], [7.234, 7.826, 9.925], [4.216, 5.79, 8.199], [3.892, 1.598, 10.341], [10.387, 2.885, 0.234], [5.598, 6.232, 3.843], [5.196, 0.89, 3.231], [6.91, 5.924, 3.309], [0.567, 1.381, 6.821], [2.967, 9.755, 0.054], [8.571, 8.683, 5.218], [3.982, 6.849, 7.327], [9.414, 9.613, 3.2], [10.387, 9.982, 2.208], [2.832, 7.303, 1.801], [5.419, 1.899, 2.431], [0.027, 5.587, 4.249], [0.253, 1.578, 0.807], [6.938, 3.08, 6.855], [9.288, 5.691, 3.47], [1.689, 8.131, 2.33], [0.553, 8.314, 4.571], [9.954, 9.9, 8.098], [5.648, 4.869, 5.929], [8.615, 9.625, 8.551], [9.83, 5.886, 0.975], [0.936, 3.848, 0.628], [5.982, 2.806, 1.671], [7.994, 3.356, 10.387], [2.683, 2.721, 5.681], [8.01, 5.409, 4.082], [1.906, 10.197, 0.888], [0.62, 5.138, 1.094], [2.654, 2.07, 0.435], [9.275, 3.331, 9.842], [8.022, 4.705, 5.326], [1.601, 1.141, 0.691], [6.115, 9.212, 4.971], [8.557, 0.983, 2.027]], "Si": [[7.463, 5.972, 0.055], [3.529, 8.47, 8.154], [4.066, 0.392, 4.584], [4.093, 5.931, 10.023], [2.023, 8.901, 5.437], [0.994, 1.97, 4.994], [7.766, 2.518, 1.589], [2.079, 5.635, 2.096], [4.374, 7.45, 3.067], [2.361, 5.635, 5.595], [6.227, 8.152, 1.81], [4.57, 4.208, 7.241], [6.554, 9.997, 3.324], [2.1, 0.49, 6.921], [5.319, 9.756, 9.288]]}}, "run_times": ["melt and quenches on learned NEPs in LAMMPS, and an anneal on PET-MAD-S 1.6, 6 runs (100 atoms): 2,613 to 5,685 s each on 4 vCPUs (AMD EPYC, Intel Xeon).", "r²SCAN+rVV10 relaxation in VASP, 5 runs (100 atoms): 238 to 794 s each on 16 vCPUs (AMD EPYC, Intel Xeon).", "a step, with no result, 3 runs: 70 to 4,173 s each on 16 vCPUs (AMD EPYC, Intel Xeon).", "r²SCAN+rVV10 elastic constants in VASP, 5 runs (100 atoms): 501 to 1,278 s each on 16 vCPUs (AMD EPYC, Intel Xeon).", "HSE06 levels in VASP, 3 runs (100 atoms): 64 to 134 s each on 16 vCPUs (AMD EPYC).", "r²SCAN optical spectrum in VASP, 3 runs (100 atoms): 288 to 482 s each on 16 vCPUs (AMD EPYC, Intel Xeon)."]}